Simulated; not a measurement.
{"formula": "RhPdZn4", "space_group": "C2/m", "property": "orbital make-up of the electronic states", "method": {"name": "r²SCAN, with Löwdin's projections of the states", "program": "our DFT code", "known_error": "In our tests on 61 crystals, our DFT code and VASP agreed within 0.05 eV on a centre and 1 point on a share nine times in ten, but another choice of orbitals often changes a share by 10 to 60% of itself, and typically moves a centre by 0.1 eV, or by 0.3 for an early metal's d and 0.7 for a metal's p."}, "notes": ["Our DFT code projects the states on free atoms' orbitals, made orthogonal by Löwdin's method, and our own script averages over energy, so counts and shares are approximate.", "A shell's centre is the mean energy of the middle 80% of its filled states, over all its element's atoms, and its marks are the means around their 10% and 90% points. Its count includes its share of the bonds, so a formally empty shell has one too.", "In our tests against measurement (in arXiv:1505.05245 and arXiv:2007.11150), r²SCAN put the d states of Zn and Cd 1.6 to 3.2 eV too high.", "Energies are from the Fermi level, and states are counted down to −12 eV, or −17 for Zn 3d. A shell may have gaps between its marks, so its centre is a mean and needn't be a level. Weight in a distant band can pull a mark far out, and the centre too.", "Densities of states are of both spins, and are converged to about 5%, except beside narrow peaks and in dips. Those at the Fermi level are averaged over about 0.1 eV, so beside a steep edge they take in its tail."], "caution": "Some of these results are doubtful; see the notes after them.", "structure": {"cell": {"a": 8.555, "b": 3.594, "c": 5.683, "beta": 109.39}, "sites": [["Rh", "2a", 0, 0, 0], ["Pd", "2c", 0, 0, 0.5], ["Zn", "4i", 0.3357, 0, 0.163], ["Zn", "4i", 0.3368, 0, 0.6733]], "relaxed_in": "r²SCAN", "starting_structure": "a calculated one from the Alexandria database"}, "values": {"filled_shells": {"Rh 4d": {"electrons_per_atom": 8.8, "centre_eV": -2.32, "lower_mark_eV": -5.0, "upper_mark_eV": -1.0}, "Pd 4d": {"electrons_per_atom": 9.6, "centre_eV": -3.43, "lower_mark_eV": -5.6, "upper_mark_eV": -1.8}, "Zn 3d": {"electrons_per_atom": 10.0, "centre_eV": -7.61, "lower_mark_eV": -8.2, "upper_mark_eV": -7.0}}, "states_at_the_fermi_level_per_eV_per_atom": 0.29, "mean_states_per_eV_per_atom_in_ranges_from_the_fermi_level": {"−1.5 to 0 eV": 0.45, "−0.3 to 0 eV": 0.3, "0 to 0.3 eV": 0.3, "0 to 1.5 eV": 0.31}, "shares_at_the_fermi_level_percent": {"Rh 4d": 24, "Pd 4d": 7, "Zn 3d": 2, "the rest": 67}, "states_at_the_fermi_level_per_eV_per_atom_of_its_element": {"Rh 4d": 0.43, "Pd 4d": 0.12, "Zn 3d": 0.008}}, "ground_state": {"method": "r²SCAN", "program": "our DFT code", "energy_above_hull_meV_per_atom": 64, "magnetic_order": "none"}, "notes_on_the_results": {"notes": ["Within 1.5 eV of the Fermi level the density of states, per eV and atom and averaged over about 0.1 eV, is highest (0.91) at −1.40 eV. Within 1.5 eV of the Fermi level it is lowest (0.27) at the upper end of that range.", "The rest of the states lies in shells that aren't named, such as most elements' outer s, or in no orbital, as between the atoms. At the Fermi level it is so large that the named shells are a poor description. Most metals' empty p shells aren't projected on, so their neighbours' counts and shares take in part of that weight."]}, "run_times": {"this_property": ["Our DFT code, r²SCAN single point with density of states (6 atoms, 847 k-points, 4,800-point k-mesh for the density of states): 33 s on 16 vCPUs (AMD EPYC)."]}}